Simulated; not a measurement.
{"formula": "Sc5Ni2As", "space_group": "I4/mcm", "property": "plasma frequency and Fermi velocity", "method": {"name": "r²SCAN", "program": "The DFT code and BoltzTraP2 26.3.1", "known_error": "In our tests on 28 metals, its plasma frequencies missed the measured ones by 13% in the median and were mostly too high, most of all in the magnets Fe and FeSn, at 1.7 and 2.6 times the measured."}, "notes": ["BoltzTraP2 interpolated the bands from 3434 irreducible k-points. The sums over the Fermi surface are at 300 K, without spin–orbit coupling. The plasma frequency is Drude's, unscreened. All electrons are taken to have one mean free path λ, which isn't calculated. Correlations that make electrons heavier are left out."], "structure": {"cell": {"a": 6.807, "c": 12.827}, "sites": [["Sc", "4c", 0, 0, 0], ["Sc", "16l", 0.1596, 0.6596, 0.1442], ["Ni", "8h", 0.3679, 0.8679, 0], ["As", "4a", 0, 0, 0.25]], "relaxed_in": "r²SCAN", "starting_structure": "a calculated one from the Alexandria database"}, "values": {"plasma_frequency_eV": 1.67, "rms_fermi_velocity_1e5_m_per_s": 2.07, "resistivity_times_mean_free_path_1e-16_ohm_m2": 40.8, "lowest_plasma_frequency_eV": 1.53, "highest_plasma_frequency_eV": 1.92, "resistivity_times_mean_free_path_along_best_axis_1e-16_ohm_m2": 31.8, "resistivity_times_mean_free_path_along_worst_axis_1e-16_ohm_m2": 47.4}, "ground_state": {"method": "r²SCAN", "program": "dft", "energy_above_hull_meV_per_atom": 16, "magnetic_order": "none"}, "notes_on_the_results": {"notes": ["The plasma frequency is 1.53 eV in the ab plane and 1.92 along c, with a root mean square of 1.67. On their own k-mesh, these sums have 0.47 states per eV and atom at the Fermi level.", "The resistivity times λ is 47.4 × 10⁻¹⁶ Ω m² in the ab plane and 31.8 along c, with a harmonic mean of 40.8."]}, "run_times": {"this_property": ["r²SCAN single point with band energies, 15 runs (16 atoms, 147 k-points): from 5 s (bands at 30 k-points) to 86 s (bands at 320 k-points) on 16 vCPUs, summing to 15 min.", "BoltzTraP2, band interpolation and Boltzmann transport, 5 runs (16 atoms): from 4 s (10 bands, 30 irreducible k-points) to 18 s (12 bands, 1,221 irreducible k-points) on 4 vCPUs (AMD EPYC), summing to 38 s.", "BoltzTraP2, band interpolation and Boltzmann transport (16 atoms, 11 bands, 3,434 irreducible k-points): 59 s on 32 vCPUs (Intel Xeon).", "Together these used 4.6 vCPU-hours."]}}